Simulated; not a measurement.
{"formula": "CaNi2Si2", "space_group": "I4/mmm", "property": "optical response and colour of a metal", "method": {"name": "r²SCAN", "program": "dft", "known_error": "In our tests on 21 metals, its reflectance near 633 nm missed the measured one by 4 percentage points in the median, but by 19 to 28 in copper, TiN and AuAl₂, and in an earlier test by 38 in VN."}, "notes": ["The spectrum is that of independent particles, without local fields or spin–orbit coupling. The free electrons' damping isn't calculated, but taken as 0.1 eV. The transitions between bands are smeared by 0.1 eV, and their lifetimes, which would smooth peaks and dips, are left out.", "A reflectance is a flat surface's at normal incidence, and the colour is that of its mirror reflection in daylight. They and ε are means over polarisations. The film is free-standing and has that mean ε, and the sunlight is AM1.5G. The sphere is far smaller than the wavelength, and a value for a range is a mean over photon energy.", "The lowest plasmon is taken as the first energy at which ε₁ rises through zero with an ε₂ under 2, or under 5 if that zero is sharp. The strongest peak of energy loss can lie far higher. Over 8 eV ε₁ often grazes zero, so the plasmon can be many eV wide, and another zero could have counted. Its energy hasn't been tested against measurement."], "structure": {"cell": {"a": 3.961, "c": 9.65}, "sites": [["Ca", "2a", 0, 0, 0], ["Ni", "4d", 0, 0.5, 0.25], ["Si", "4e", 0, 0, 0.369]], "relaxed_in": "r²SCAN", "starting_structure": "a calculated one from the Materials Project"}, "values": {"unscreened_plasma_energy_of_free_electrons_eV": 5.51, "polarisation_of_plasmon_and_onset": "none, as they are those of the mean ε", "lowest_plasmon_eV": 16.74, "interband_onset_eV": null, "reflectance_percent": {"450 nm": 37, "550 nm": 41, "633 nm": 51, "650 nm": 53}, "permittivity_at_633_nm": {"ε1": -2.8, "ε2": 8.0}, "interband_ε2": {"0.5 eV": 58, "0.75 eV": 38, "1 eV": 24, "1.25 eV": 15, "1.5 eV": 10, "2 eV": 7.9, "3 eV": 8.7, "5 eV": 6.5}, "plasmonic_quality_−ε1/ε2_at_633_nm": 0.35, "colour_CIELAB": {"L*": 72, "a*": 5, "b*": 7, "C*": 8}, "sunlight_absorbed_by_an_opaque_piece_percent": 38, "daylight_through_a_10_nm_film_percent": 45, "width_of_hyperbolic_range_eV": 0.0, "absorption_of_a_small_sphere_in_water_um2_per_um3": {"400 to 700 nm": 27, "700 to 1350 nm": 6.3}, "mean_interband_ε2_from_800_to_2500_nm": 27}, "ground_state": {"method": "r²SCAN", "program": "dft", "energy_above_hull_meV_per_atom": 0, "magnetic_order": "none"}, "notes_on_the_results": {"notes": ["The mean ε₁ first rises through zero at 2.62 eV, but with an ε₂ of 7.8 that is too damped to count as a plasmon. The lowest zero that is sharp, or has little loss, is the plasmon at 16.74 eV.", "Up to 8 eV, the mean ε₂ of the transitions between bands has a local peak of 9.1 at 3.3 eV. It is already over 1 at 0.3 eV, the lowest energy that is looked at, so no onset is given. A clear window, in which it stays under 1 just above the plasmon, is looked for only where the plasmon lies under 5 eV.", "At 633 nm, by axis, ε is −1.8 + 9.7i across c and −4.8 + 4.6i along c. Depending on the polarisation, it reflects 46% across c and 60% along c, a contrast of 14 points.", "Between 0.5 and 5 eV, a small sphere of it in water absorbs with its most prominent peak at 2.08 eV, where its cross-section for each volume is 32 μm² per μm³ and ε is −2.9 + 4.0i for the polarisation that absorbs most. By 5 eV that cross-section has risen further, to 59. The sphere's plasmon needs ε₁ near −3.5 and a small ε₂.", "From 2.24 eV to 2.88 eV, ε₁ is negative for one polarisation and positive for another, and that is the widest of several such stretches. But to count as hyperbolic it has to be larger in size than ε₂ in both, and no such range is 0.05 eV wide. Within that stretch it comes nearest at 2.40 eV, where ε is −2.4 + 10i across c and 1.9 + 4.9i along c."]}, "run_times": {"this_property": ["r²SCAN single point with independent-particle optics (5 atoms, 864 k-points, 39 empty bands): 5.9 min on 4 vCPUs (Intel Xeon)."]}}